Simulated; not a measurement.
{"formula": "HfMo5", "space_group": "Cmmm", "property": "plasma frequency and Fermi velocity", "method": {"name": "r²SCAN", "program": "The DFT code and BoltzTraP2 26.3.1", "known_error": "In our tests on 28 metals, its plasma frequencies missed the measured ones by 13% in the median and were mostly too high, most of all in the magnets Fe and FeSn, at 1.7 and 2.6 times the measured."}, "notes": ["BoltzTraP2 interpolated the bands from 860 irreducible k-points. The sums over the Fermi surface are at 300 K, without spin–orbit coupling. The plasma frequency is Drude's, unscreened. All electrons are taken to have one mean free path λ, which isn't calculated. Correlations that make electrons heavier are left out."], "values": {"plasma_frequency_eV": 6.9, "rms_fermi_velocity_1e5_m_per_s": 7.4, "resistivity_times_mean_free_path_1e-16_ohm_m2": 8.12, "lowest_plasma_frequency_eV": 6.72, "highest_plasma_frequency_eV": 7.16, "resistivity_times_mean_free_path_along_best_axis_1e-16_ohm_m2": 7.92, "resistivity_times_mean_free_path_along_worst_axis_1e-16_ohm_m2": 8.42}, "structure": {"cell": {"a": 4.547, "b": 13.513, "c": 3.192}, "sites": [["Hf", "2a", 0, 0, 0], ["Mo", "2c", 0.5, 0, 0.5], ["Mo", "4i", 0, 0.3328, 0], ["Mo", "4j", 0, 0.1731, 0.5]], "relaxed_in": "r²SCAN", "starting_structure": "a calculated one from the Alexandria database"}, "ground_state": {"method": "r²SCAN", "program": "dft", "energy_above_hull_meV_per_atom": 53, "magnetic_order": "none"}, "notes_on_the_results": {"notes": ["The plasma frequency is 7.16 eV along c, 6.81 along a and 6.72 along b, with a root mean square of 6.90. On their own k-mesh, these sums have 0.54 states per eV and atom at the Fermi level.", "The resistivity times λ is 7.92 × 10⁻¹⁶ Ω m² along c, 8.04 along a and 8.42 along b, with a harmonic mean of 8.12."]}, "run_times": {"this_property": ["r²SCAN single point with band energies, 3 runs (6 atoms, 432 k-points): from 15 s (bands at 140 k-points) to 25 s (bands at 320 k-points) on 4 vCPUs (AMD EPYC), summing to 65 s.", "r²SCAN single point with band energies, 2 runs (6 atoms, 432 k-points): 8 s (bands at 342 k-points) and 12 s (bands at 860 k-points) on 16 vCPUs (AMD EPYC).", "BoltzTraP2, band interpolation and Boltzmann transport, 3 runs (6 atoms): from 12 s (6 bands, 140 irreducible k-points) to 18 s (7 bands, 860 irreducible k-points) on 4 vCPUs (Intel Xeon), summing to 45 s.", "Together these used 13 vCPU-minutes."]}}